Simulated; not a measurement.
{"step": "Ta(CH3)Cl2* → Ta(CH3)Cl* + Cl*", "face": "Al₃Ta(110)", "about": "Part of a network of reactions for the thermal atomic layer deposition of Al3Ta on itself. The slab was cut from the crystal at rev-vdW-DF2's lattice (a = 3.846, c = 8.550 Å), and is 8.1 Å thick, with its lowest 57% of atoms held and Al outermost. In rev-vdW-DF2 it had the lowest surface energy of 23 endings of 9 low-index faces that aren't polar, each in its smallest cell, at chemical potentials midway between those of the film's equilibria with its two neighbouring solids. In rev-vdW-DF2's tests of this slab with Cl, CO and an adatom, a finer k-mesh than the energies' moved an energy of adsorption by up to 0.01 eV (0.7%), a wider cell (where the site was the same) by 0.01 eV (0.6%), and more held layers by 0.04 eV (2.3%), where the percentages are of those energies' mean size.", "method": "Plane-wave PAW DFT in our DFT code. rev-vdW-DF2 made the structures and vibrations, from starts that learned potentials proposed, and r²SCAN+rVV10, optB88-vdW and RPBE are single points on those structures. optB88-vdW is close kin to rev-vdW-DF2, so their agreement shows little, and RPBE has no dispersion, so it binds large fragments too weakly. A star marks what is adsorbed. Each fragment is alone in its cell on a clean face, where a film that grows is crowded and rough. Energies are electronic, with no zero-point energy unless they say so. The slab is Al66Ta18, with its lowest 48 atoms held, in a cell of 1.40 nm² by 25 Å, with a dipole correction. Its k-mesh is 2×2 shifted for structures and 3×3 for energies, which are extrapolated from a Gaussian smearing of 0.2 eV. Each energy had a search for lower electronic states. rev-vdW-DF2's also tested for a magnet, and the other methods have spin only where it found one. Wavenumbers are with the slab held still, so by the reduced mass the stretch of a bond to one of its atoms is too low, by up to about half where that atom is much the lighter. Reactants and products are each at their lowest found, and apart, from runs that aren't among those timed here. Atoms count as bonded within 1.22 times the sum of their covalent radii plus 0.1 Å, and hollows of different stacking aren't told apart.", "search": "The learned potential PET-MAD began 18 scans and 40 guesses with the bonds half made, and refined the lowest, which it also tried at 24 other places. Another learned potential climbed from 32 copies of the lowest tops. DFT tried 3 of the lowest paths, and a lower one may exist. Moves between sites and conformers are taken to be faster than the step. One calculator jumped between all these structures, which is the likely cause of any warning on its trajectory's energy.", "known_errors": ["Against 15 barriers of small molecules on Ru, Rh, Ir and NiAl, derived from measurements (three are those of functionals that match molecular beams, one of them RPBE), the mean absolute error was 0.41 eV (46% of the mean size) in rev-vdW-DF2, 0.50 (55%) in r²SCAN+rVV10, 0.35 (39%) in optB88-vdW and 0.16 (18%) in RPBE. On average rev-vdW-DF2 put the 7 from the gas 0.56 eV (77%) too low, the 5 splittings on the surface 0.29 eV (31%) too low and the 3 recombinations 0.28 eV (22%) too high. In rev-vdW-DF2, 29 differences between them of over 0.2 eV (0.87 on average) were 58% off, and 86% had the right sign. So rev-vdW-DF2 missed our pass mark (0.2 eV and 25%, with differences under 50% off and 85% right in sign). RPBE met it. Trends between faces are barely tested. No measured case had a halogen, a precursor or a large ligand, or was on Mo or a silicide.", "In all 26 whole reactions that were checked against tabulated enthalpies (of metal halides, carbonyls and RuO₄), all four methods put the way from the gaseous precursor to the film too far uphill, by a mean 1.6 to 1.9 eV a molecule (47% to 57% of the mean size). Their spread doesn't show this error, and how it's shared among the steps is unknown.", "A random 162 steps were searched again on PET-MAD alone, about three times as hard and from another seed. In rev-vdW-DF2 its top was over 0.1 eV lower (about 14% of a typical barrier) in 24, and that much higher in 11. Only 10 of the lower ones were converged saddles that lead to the products, and those were at most 0.5 eV lower.", "As a test of the program alone, VASP made r²SCAN+rVV10 single points on the same structures for 1099 steps of smaller fragments without spin. Its barriers differed from our DFT code's by a mean 0.004 eV (0.6% of their mean size), and by at most 0.03."], "outcome": "The top is a saddle that was converged on DFT's forces, with a negative curvature along its mode. DFT relaxations from its two sides gave the structures before and after it. Those could stop at 0.05 eV/Å, so either may be a shelf and no true minimum.", "top_above_the_reactants_eV": {"rev-vdW-DF2": 0.51, "r²SCAN+rVV10": 0.58, "optB88-vdW": 0.48, "RPBE": 0.4, "range": "0.18 eV, 37% of their mean size (0.10 eV without RPBE)"}, "reaction_energy_eV": {"rev-vdW-DF2": 0.23, "r²SCAN+rVV10": 0.33, "optB88-vdW": 0.18, "RPBE": -0.02, "range": "0.35 eV, 184% of their mean size (0.15 eV without RPBE)", "signs": "too near zero to tell"}, "rates": {"about": "By transition-state theory, at kT/h over the highest in free energy of the top and the two sides, with no tunnelling, diffusion or count of equivalent paths. Where two fragments meet, a constant is per site, and is to be multiplied by both coverages. The adsorbate's atoms vibrate harmonically on a rigid slab, with imaginary modes and those under 50 cm⁻¹ raised to that, which understates the entropy of what is loosely bound.", "°C": [200, 300, 400], "forward": {"rev-vdW-DF2_zero_point_change_to_the_top_eV": -0.04, "rev-vdW-DF2_prefactor_over_the_top_at_300_°C_per_s": "1.0e+13", "log10_rate_constant_per_s": {"rev-vdW-DF2": [8.0, 8.9, 9.6], "r²SCAN+rVV10": [7.2, 8.3, 9.0], "optB88-vdW": [8.3, 9.1, 9.8], "RPBE": [9.2, 9.9, 10.4], "range": [2.0, 1.6, 1.4], "range_without_RPBE": [1.1, 0.8, 0.8]}}, "backward": {"rev-vdW-DF2_zero_point_change_to_the_top_eV": -0.01, "rev-vdW-DF2_prefactor_over_the_top_at_300_°C_per_s": "1.3e+12", "log10_rate_constant_per_s": {"rev-vdW-DF2": [9.2, 9.7, 10.1], "r²SCAN+rVV10": [9.5, 10.0, 10.3], "optB88-vdW": [9.0, 9.6, 10.0], "RPBE": [7.8, 8.6, 9.1], "range": [1.7, 1.4, 1.2], "range_without_RPBE": [0.5, 0.4, 0.3]}}}, "in_rev-vdW-DF2": {"apart": {"Ta(CH3)Cl2*": "Ta to 4 Al and 1 Ta; C to 1 Al; Cl to 1 Al (×2)", "Ta(CH3)Cl*": "Ta to 4 Al and 1 Ta", "Cl*": "Cl to 2 Al"}, "along_the_path": {"before": {"eV_against_the_top_on_the_structures_mesh": -0.5, "parting_Ta1–Cl6_Å": 2.55, "bonded": "Ta to 4 Al and 1 Ta; C to 1 Al; Cl to 1 Al (×2)"}, "top": {"eV_against_the_top_on_the_structures_mesh": 0.0, "parting_Ta1–Cl6_Å": 4.1, "bonded": "Ta to 4 Al and 1 Ta; C to 1 Al; Cl to 1 Al (×2)"}, "after": {"eV_against_the_top_on_the_structures_mesh": -0.07, "parting_Ta1–Cl6_Å": 4.71, "bonded": "Ta to 4 Al and 1 Ta; C to 1 Al; Cl to 1 Al"}}, "at_the_top": {"bonds_to_the_slab_Å": {"Ta1–Ta(s)": [2.62], "Ta1–Al(s)": [2.64, 2.76, 3.04, 3.13], "C2–Al(s)": [2.36], "Cl6–Al(s)": [2.28], "Cl7–Al(s)": [2.59]}, "own_bonds_Å": {"Ta1–C2": 2.18, "C2–H3": 1.1, "C2–H4": 1.12, "C2–H5": 1.11, "Ta1–Cl7": 2.41}, "bader_charge_e": -1.81, "bader_charges_e": {"Ta1": 0.33, "C2": -0.7, "H3": 0.04, "H4": 0.01, "H5": 0.06, "Cl6": -0.84, "Cl7": -0.71}, "work_function_eV": {"clean": 4.01, "with_it": 4.13}, "d_band_centre_of_the_bonded_atoms_when_clean_eV": 0.47, "largest_move_of_a_slab_atom_Å": 0.22, "wavenumbers_cm-1": "35i 52 63 69 90 105 123 142 175 233 241 296 390 522 560 1162 1328 1365 2786 2872 2956", "structure_Å": "Ta1 0.00 0.00 1.34; C2 1.55 1.18 2.32; H3 2.26 2.02 2.32; H4 0.78 1.45 3.09; H5 2.14 0.30 2.68; Cl6 3.37 -2.15 2.25; Cl7 -1.40 -1.59 2.48; Ta(s) 0.18 -0.27 -1.27; Al(s) 1.51 -2.41 0.02; Al(s) -1.27 2.00 0.18; Al(s) -1.25 -2.45 0.05; Al(s) 1.53 1.93 0.08; Al(s) 4.23 -2.38 0.16"}}, "run_times": ["a search for a fragment's poses with the learned potential PET-MAD (91 atoms): 424 s on 16 vCPUs (AMD EPYC).", "a search for a step's saddles with the learned potential PET-MAD (91 atoms): 873 s on 16 vCPUs (Intel Xeon).", "rev-vdW-DF2 search for a saddle and its ends in our DFT code, with the learned potential PET-MAD choosing the steps (91 atoms): 2,117 s on 16 vCPUs (AMD EPYC).", "rev-vdW-DF2 relaxation of a slab in our DFT code (84 atoms): 35 s on 16 vCPUs (AMD EPYC).", "rev-vdW-DF2 single point on a slab in our DFT code, with a search for lower electronic states, 3 runs (84 to 91 atoms): 18 to 440 s each on 16 vCPUs (AMD EPYC, Intel Xeon).", "r²SCAN+rVV10 single point on a slab in our DFT code, with a search for lower electronic states, 2 runs (84 to 91 atoms): 126 to 317 s each on 16 vCPUs (AMD EPYC, Intel Xeon).", "optB88-vdW single point on a slab in our DFT code, with a search for lower electronic states, 2 runs (84 to 91 atoms): 29 to 44 s each on 16 vCPUs (AMD EPYC).", "RPBE single point on a slab in our DFT code, with a search for lower electronic states, 2 runs (84 to 91 atoms): 28 to 183 s each on 16 vCPUs (AMD EPYC, Intel Xeon).", "searches for saddles and their ends with a learned potential, and not DFT (91 atoms): 18 s on one shared H100.", "rev-vdW-DF2 force constants of an adsorbate by finite differences in our DFT code, 2 runs (91 atoms): 468 to 857 s each on 16 vCPUs (Intel Xeon)."]}